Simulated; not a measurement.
{"formula": "HfZn8", "space_group": "I4/mmm", "property": "relaxed structure and formation energy", "method": {"name": "r²SCAN", "program": "dft", "known_error": "On alloys and other crystals with few anions or none in our tests, it missed measured formation enthalpies by 0.05 eV per atom and volumes by 1.5% on average. Its competing phases and elements may have used any of our builds. Put on one zero, their energies agreed within 0.13 meV per atom in nine of ten, but about one magnetic run in fifty ended in another state."}, "notes": ["A learned potential took the relaxation's first steps, and DFT finished it. No distortion of lower symmetry was looked for, except any that an order of spins or orbitals brings, so the crystal may be unstable against one.", "The values with spin–orbit coupling rest on a further run, with no atom moved. All the others leave it out.", "The hull is built from a list of measured and predicted phases of these elements, in the same method. Most of those were relaxed by a learned potential and then loosely by DFT, which in a few left the potential's cell as it was.", "In our tests the cohesive energies of 22 transition metals missed by 0.4 eV per atom on average, and a compound carries its elements' errors in proportion.", "The states at the Fermi level are averaged over about 0.1 eV.", "A label such as Zn1 counts that element's sites, in the structure's order.", "The formation energy is relative to hcp Hf and hcp Zn.", "Our list of phases has no other structure of this formula, so none was compared."], "caution": "Some of these results are doubtful; see the notes after them.", "structure": {"cell": {"a": 8.276, "c": 3.932}, "sites": [["Hf", "2a", 0, 0, 0], ["Zn", "8h", 0.3231, 0.3231, 0], ["Zn", "8i", 0.3407, 0, 0]], "relaxed_in": "r²SCAN", "before_relaxation": {"source": "a calculated one from the Alexandria database", "space_group": "I4/mmm", "cell": {"a": 8.409, "c": 3.979}, "sites": [["Hf", "2a", 0, 0, 0], ["Zn", "8h", 0.3249, 0.3249, 0], ["Zn", "8i", 0.3394, 0, 0]]}}, "values": {"formation_energy_eV_per_atom": -0.076, "energy_above_hull_meV_per_atom": 76, "cohesive_energy_eV_per_atom": 2.09, "band_gap_eV": 0.0, "states_at_fermi_level_per_eV_per_atom": 0.3, "unenhanced_sommerfeld_coefficient_mJ_per_K2_per_mol_of_atoms": 0.72, "density_g_per_cm3": 8.65, "volume_Å3_per_atom": 14.96, "magnetic_order": "none", "formation_energy_with_spin_orbit_eV_per_atom": -0.075, "band_gap_with_spin_orbit_eV": 0.0, "states_at_fermi_level_with_spin_orbit_per_eV_per_atom": 0.31, "dimensions_of_bonding": 3, "is_polar": false, "nearest_neighbours_Å": {"Zn–Zn": 2.61, "Hf–Zn": 2.82}, "neighbours": {"Hf": "12 Zn (4 at 2.82 and 8 at 2.86 Å) [cuboctahedron]", "Zn1": "10 Zn at 2.61 to 2.93 Å and 2 Hf at 2.86 Å [cuboctahedron]", "Zn2": "11 Zn at 2.64 to 2.80 Å and 1 Hf at 2.82 Å [cuboctahedron]"}, "shortest_distances_of_other_pairs_Å": {"Hf–Hf": 3.93}, "lowest_mixture_of_other_formulas": [{"formula": "Hf5Zn39", "space_group": "C2/m", "share_of_atoms": 0.931, "formation_energy_eV_per_atom": -0.155, "structure_is_by_analogy": true}, {"formula": "HfZn12", "space_group": "I4/mmm", "share_of_atoms": 0.069, "formation_energy_eV_per_atom": -0.106, "structure_is_from": "Alexandria"}], "energy_above_that_mixture_meV_per_atom": 76}, "notes_on_the_results": {"notes": ["In a separate calculation of its elastic constants at 0 K, a strain lowered the structure's energy, so it came out mechanically unstable. These values are for it undistorted.", "The relaxed crystal is itself among the listed phases, one from Alexandria.", "No lower state came from starting with parallel or opposed spins."]}, "run_times": {"relaxation_and_ground_state": ["The learned potential PET-MAD, first guess at the structure, which DFT may not use (9 atoms): 12 s on 4 vCPUs (Intel Xeon).", "r²SCAN single point, 7 runs (9 atoms): from 9 s (81 k-points, spin-polarised) to 22 s (648 k-points) on 4 vCPUs (AMD EPYC), summing to 1.7 min.", "r²SCAN single point, 3 runs (18 atoms, spin-polarised, light settings): from 7 s (160 k-points) to 14 s (180 k-points) on 16 vCPUs (AMD EPYC), summing to 34 s.", "r²SCAN relaxation (9 atoms, 320 k-points, 5 steps): 17 s on 4 vCPUs (AMD EPYC).", "r²SCAN single point with band energies (9 atoms, 320 k-points, bands at 159 k-points): 22 s on 4 vCPUs (AMD EPYC).", "r²SCAN single point with density of states (9 atoms, 192 k-points, 1,536-point k-mesh for the density of states): 29 s on 4 vCPUs (AMD EPYC).", "r²SCAN+SOC single point with density of states (9 atoms, 192 k-points, 1,536-point k-mesh for the density of states): 21 s on 16 vCPUs (AMD EPYC).", "Together these used 27 vCPU-minutes."]}}